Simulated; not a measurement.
{"formula": "Fe3Pd4Pt", "space_group": "Pmma", "property": "orbital make-up of the electronic states", "method": {"name": "r²SCAN, with Löwdin's projections of the states", "program": "our DFT code", "known_error": "In our tests on 61 crystals, our DFT code and VASP agreed within 0.05 eV on a centre and 1 point on a share nine times in ten, but another choice of orbitals often changes a share by 10 to 60% of itself, and typically moves a centre by 0.1 eV, or by 0.3 for an early metal's d and 0.7 for a metal's p."}, "notes": ["Our DFT code projects the states on free atoms' orbitals, made orthogonal by Löwdin's method, and our own script averages over energy, so counts and shares are approximate.", "A shell's centre is the mean energy of the middle 80% of its filled states, over all its element's atoms, and its marks are the means around their 10% and 90% points. Its count includes its share of the bonds, so a formally empty shell has one too.", "Energies are from the Fermi level, and states are counted down to −12 eV. A shell may have gaps between its marks, so its centre is a mean and needn't be a level. Weight in a distant band can pull a mark far out, and the centre too.", "Densities of states are of both spins, and are converged to about 5%, except beside narrow peaks and in dips. Those at the Fermi level are averaged over about 0.1 eV, so beside a steep edge they take in its tail.", "The rest of the states lies in shells that aren't named, such as most elements' outer s, or in no orbital, as between the atoms. Most metals' empty p shells aren't projected on, so their neighbours' counts and shares take in part of that weight.", "These states are calculated without spin–orbit coupling, which would split Pt 5d.", "The remaining notes are on the crystal's structure and ground state.", "r²SCAN puts the magnetic metals Cr, Fe and Co too low in energy beside many of their compounds, so one that has been made can seem unstable, most of all where that element is among its competing phases.", "r²SCAN can give a metal moments that are too large, or that the real one lacks, and can choose the wrong order."], "values": {"filled_shells": {"Fe 3d": {"electrons_per_atom": 6.5, "centre_eV": -3.44, "lower_mark_eV": -5.4, "upper_mark_eV": -0.9}, "Pd 4d": {"electrons_per_atom": 9.3, "centre_eV": -3.31, "lower_mark_eV": -5.5, "upper_mark_eV": -1.3}, "Pt 5d": {"electrons_per_atom": 9.1, "centre_eV": -3.46, "lower_mark_eV": -5.7, "upper_mark_eV": -1.0}}, "states_at_the_fermi_level_per_eV_per_atom": 0.43, "mean_states_per_eV_per_atom_in_ranges_from_the_fermi_level": {"−1.5 to 0 eV": 0.9, "−0.3 to 0 eV": 0.45, "0 to 0.3 eV": 0.59, "0 to 1.5 eV": 0.86}, "shares_at_the_fermi_level_percent": {"Fe 3d": 41, "Pd 4d": 25, "Pt 5d": 9, "the rest": 24}, "states_at_the_fermi_level_per_eV_per_atom_of_its_element": {"Fe 3d": 0.47, "Pd 4d": 0.21, "Pt 5d": 0.32}}, "structure": {"cell": {"a": 8.82, "b": 5.447, "c": 4.704}, "sites": [["Fe", "2a", 0, 0, 0], ["Fe", "2e", 0.25, 0, 0.3267], ["Fe", "2f", 0.25, 0.5, 0.3199], ["Pd", "4h", 0, 0.2447, 0.5], ["Pd", "4k", 0.25, 0.2489, 0.8335], ["Pt", "2b", 0, 0.5, 0]], "relaxed_in": "r²SCAN", "starting_structure": "a calculated one from the Alexandria database"}, "ground_state": {"method": "r²SCAN", "program": "our DFT code", "energy_above_hull_meV_per_atom": 58, "magnetic_order": "ferromagnetic"}, "notes_on_the_results": {"notes": ["Within 1.5 eV of the Fermi level the density of states, per eV and atom and averaged over about 0.1 eV, is highest (1.51) at the lower end of that range. Within 1.5 eV of the Fermi level it is lowest (0.43) at −0.10 eV."]}, "run_times": {"this_property": ["Our DFT code, r²SCAN single point with density of states (16 atoms, 224 k-points, 1,344-point k-mesh for the density of states, spin-polarised): 3.6 min on 16 vCPUs (Intel Xeon)."]}}